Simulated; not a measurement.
{"formula": "NbNi2B4", "space_group": "Immm", "property": "Bader charges", "method": {"name": "r²SCAN, with Bader's analysis of the density", "program": "our DFT code", "known_error": "In our tests on over 100 crystals, our DFT code's and VASP's mean charges of an element differed by 0.01 e in the median, and by about 0.3 e at most, in perchlorates, where our DFT code's match a calculation with all the electrons."}, "notes": ["Sites are numbered by element in the order of the structure's list, and are given only where an element's atoms differ by 0.05 e or more.", "A Bader charge is not an oxidation state: in a salt it's usually smaller, and in an alloy it also counts how the atoms share the space.", "Our own script averages the atoms' charges, and gives any maximum of the density on a bond between two like atoms of a non-metal or metalloid to those atoms.", "Electrons between the atoms, as in an electride, count as an atom's unless the density has a maximum there."], "structure": {"cell": {"a": 3.035, "b": 3.183, "c": 12.468}, "sites": [["Nb", "2a", 0, 0, 0], ["Ni", "4j", 0.5, 0, 0.1884], ["B", "4i", 0, 0, 0.4256], ["B", "4j", 0.5, 0, 0.3535]], "relaxed_in": "r²SCAN", "starting_structure": "a calculated one from the Alexandria database"}, "values": {"mean_charges_e": {"Nb": 1.52, "Ni": 0.24, "B": -0.5}, "charges_of_unlike_sites_e": {"B1": -0.66, "B2": -0.34}, "mean_basin_volumes_Å3": {"Nb": 10.6, "Ni": 9.7, "B": 7.6}}, "ground_state": {"method": "r²SCAN", "program": "our DFT code", "energy_above_hull_meV_per_atom": 34, "magnetic_order": "none"}, "run_times": {"this_property": ["Our DFT code, r²SCAN single point with Bader charges (7 atoms, 1,600 k-points): 29 s on 4 vCPUs (AMD EPYC)."]}}